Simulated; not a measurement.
{"property": "hyperfine couplings of a paramagnetic defect, as ESR and ENDOR would see them", "host": "silicon", "formula": "Si", "defect": "an interstitial Mo", "symbol": "Mo_i", "charge": 1, "spin_S": "1/2", "method": "Every coupling is calculated by DFT, and not measured, in the plane-wave PAW program VASP 6.6.1 (a patched build), with the tensors as in Szász, Hornos, Marsman and Gali (Phys. Rev. B 88, 075202). Each is under its method's name: the screened hybrid HSE06; DD-PBE0, an unscreened hybrid with a share of 1/ε∞ = 0.089 of exact exchange (with ε∞ from HSE06 in our DFT code); the meta-GGA r²SCAN; or the GGA PBEsol. With less exact exchange a trapped carrier tends to spread further. The cell has 216 sites, on r²SCAN's lattice from our DFT code, with the Γ point alone, a cutoff of 400 eV and the PAW files Mo_sv_GW and Si_GW. The starting structure and the spin came from an earlier search over sites, shapes and spins, in r²SCAN and HSE06 in our DFT code. HSE06 relaxed it at that spin, aiming at forces under 0.05 eV/Å. Each method was then made self-consistent at that one structure and spin, from HSE06's orbitals. To show the one k-point's error, which is probably smaller in the hybrids, PBEsol was also run on a 2×2×2 Monkhorst–Pack mesh. The contact term includes VASP's perturbative term for the core's polarisation at Mo, which VASP finds with a GGA's potential in every method. It leaves out the frozen core's polarisation at Si. The calculation is scalar-relativistic, with no spin–orbit coupling, and so has no g shift and no orbital term. It has no vibrations either. Nuclear spins, moments and abundances are from EasySpin's table, after Stone (IAEA INDC(NDS)-0658 and 0650).", "lab_check": "For transition-metal guests' own nuclei, the method missed its check against 28 measured couplings: HSE06's median error in a coupling's size was 39%, with 8 within 30%. DD-PBE0's was 39%, r²SCAN's 51% and PBEsol's 48%. Even the 16 d³ and d⁵ ions of V to Fe, which have little orbital moment, were all too small in size in HSE06, by 30 to 57%. The 5 d⁷ and d⁸ ions of Co, Ni and Cu, whose orbital term is left out, were all too large, by 15 to 216%. For nuclei other than transition-metal guests' own, the method passed its check against 73 measured couplings of 45 centres: HSE06's median error in a coupling's size was 7%, with 65 within 30%. DD-PBE0's was 7%, r²SCAN's 10% and PBEsol's 19%. HSE06's median error in 16 measured quadrupole couplings' sizes was 8%, and 58 of 71 centres had the point group of their source's model. Signs weren't checked, and many of the measured values were read from abstracts or from others' tables. Another 8 measured centres have no finished calculation.", "known_error": "In tests in HSE06 on a few centres, the largest coupling of the atom with the most spin changed by up to 7% in a cell twice as large (5 centres, in SiC, AlN, Si₃N₄ and HfO₂), by up to 3% with a higher cutoff and finer grids (9 centres), and by under 1% when relaxed further (10). In the first two of those tests, weaker couplings changed by up to 11% and 6%. All of those were at the Γ point. For five more centres in smaller cells of InGaZnO₄, In₂O₃ and ZnO, three of them at a mean-value point, the higher cutoff and finer grids changed none by over 4%. In narrower gaps the spin reaches further, and the errors are larger: for Se⁺ in Si, in PBEsol, 512 sites on a mesh changed the nearest Si's coupling by about 20%, and a weaker one by over a factor of two. Each PAW file was tested on a few small radicals or free ions, against all-electron X2C in PySCF in the same functional, with the coupling's operator by our own code. Each isotope below has VASP's error in a for the worst test with s-like spin, and for the worst with pure p or d spin, whose a comes from polarisation alone, where there was such a test. Those errors are percentages of the all-electron HSE06 value, and a positive one lies on the side away from zero. With p or d spin, much of r²SCAN's and PBEsol's difference from HSE06 in a is this error in the core's treatment, so b and the atoms' spins compare the functionals more fairly. The field gradients weren't tested in that way. Quadrupole couplings of B, Zn, Ga, Ge and In may be somewhat off. Searching 47 defects again, with three times the random moves, found a state that was over 0.1 eV lower at 5 of their 154 stable charges (3%), all in oxides.", "definitions": "Couplings are for H = S·A·I, with the state's whole spin S, and include the sign of the isotope's magnetic moment. The isotropic part a is the contact term. The axial part b is half of the dipolar principal value of largest size, so an axial tensor has a + 2b along its axis and a − b across it. At g = 2, 28.0 MHz splits a line by 1 mT. Vzz is the electric field gradient's principal value of largest size, and η is |Vxx − Vyy|/|Vzz|. In the methods other than HSE06, b and Vzz are from the principal values whose axes lie nearest to HSE06's. An atom's spin is the net spin, in electrons, of all the space that is nearer to it than to any other atom, so a vacancy's is shared among its neighbours. The parts by angular momentum are those within its PAW sphere, which misses much of a diffuse orbital and can take in some of a neighbour's. Places are in Å from the defect's middle. They and the axes are in the Cartesian frame of the primitive cell below. A small v is a vacancy.", "notes": ["In PBEsol on the mesh a level is partly filled, or a filled one lies above an empty one, so there the state isn't a gapped ground state at this spin.", "In PBEsol the largest coupling of the atom with the most spin differs between the one k-point and the mesh by 54% of the larger, so the other methods' values may be rough too.", "Spin lies in the d shell of Mo. Except in high-spin d⁵ and octahedral d³, the missing orbital term can change its couplings by up to a factor of three, or even their sign."], "structure_in_HSE06": {"in_words": "One Mo lies between the sites, with 10 Si at 2.43 to 2.80 Å.", "atoms_as_element_x_y_z_spin": ["Mo 0.00 0.00 0.00 0.47", "Si 1.42 1.36 -1.43 0.02", "Si 1.42 -1.44 1.35 0.02", "Si -1.37 -1.43 -1.43 0.02", "Si -1.45 1.44 1.43 0.00", "Si -0.03 0.02 2.71 0.07", "Si -0.03 2.72 0.01 0.07", "Si -2.73 0.02 0.01 0.07", "Si 2.78 -0.01 -0.01 0.01", "Si 0.00 -2.79 -0.01 0.01", "Si 0.00 -0.01 -2.80 0.01"]}, "spin_on_all_atoms_by_element": {"HSE06": {"Mo": 0.47, "Si": 0.53}, "DD-PBE0": {"Mo": 0.31, "Si": 0.69}, "r²SCAN": {"Mo": 0.32, "Si": 0.69}, "PBEsol": {"Mo": 0.12, "Si": 0.88}, "PBEsol on the mesh": {"Mo": 0.27, "Si": 0.72}}, "isotopes": {"⁹⁵Mo": {"I": "5/2", "γ/2π_MHz/T": -2.788, "Q_barn": -0.022, "natural_abundance_percent": 15.92, "tests_on_radicals": {"with pure d spin": {"all_electron_a_in_HSE06_MHz": 182, "VASP's_error_percent": {"HSE06": -7, "r²SCAN": -14, "PBEsol": -7}}}}, "²⁹Si": {"I": "1/2", "γ/2π_MHz/T": -8.465, "natural_abundance_percent": 4.6832, "tests_on_radicals": {"with s-like spin": {"all_electron_a_in_HSE06_MHz": -416, "VASP's_error_percent": {"HSE06": 1, "r²SCAN": -5, "PBEsol": 2}}, "with pure p spin": {"all_electron_a_in_HSE06_MHz": -145, "VASP's_error_percent": {"HSE06": 3, "r²SCAN": -15, "PBEsol": 8}}, "VASP's_error_in_b_in_HSE06_percent": -1}}}, "about_the_shells": "No symmetry was imposed on the runs. The approximate point group has those of the crystal's operations that keep the nearby atoms within 0.07 Å (0.2 Å in a flexible network, if its bonds match), and the main spins and their couplings within 15%, in HSE06 or on a mesh if one was run. Spins and tensors are averaged over it, since the supercell and its k-point often have less symmetry than the defect. Where they split like nuclei by more than that, the group found is too low. A shell is the nuclei of one element that lie about as far from the defect's middle and whose principal values match within about 5% of the largest, by symmetry or by chance. Its values are their mean, and its place, neighbours and axis are those of one of them. Only the defect's own atoms, those with the most spin and the most strongly coupled are given, and none that lies nearly as close to the defect's image in the next cell. The values are for one frozen structure, whose spin can be gathered on fewer atoms than ESR finds. A real centre that hops or tunnels between like distortions shows their average, and one on another of the host's sites may differ.", "approximate_point_group": "C3v", "shells": [{"nucleus": "⁹⁵Mo", "count": 1, "role": "the defect's own and the one with the most spin in HSE06", "caution": "Some of these results are doubtful; see the notes after them.", "place_Å": "0.00 0.00 0.00", "neighbours": "10 Si at 2.43 to 2.80 Å", "spin_on_each_atom": {"HSE06": 0.467, "DD-PBE0": 0.305, "r²SCAN": 0.315, "PBEsol": 0.122, "PBEsol on the mesh": 0.274}, "spin_in_its_sphere_in_HSE06": {"s": 0.002, "d": 0.37}, "isotropic_a_MHz": {"HSE06": 37.7, "DD-PBE0": 21.7, "r²SCAN": 21.6, "PBEsol": 6.54, "PBEsol on the mesh": 14.7}, "core's_part_of_a_in_HSE06_MHz": 7.94, "axial_b_MHz": {"HSE06": -10.9, "DD-PBE0": -7.78, "r²SCAN": -5.77, "PBEsol": -3.36, "PBEsol on the mesh": -6.9}, "principal_values_in_HSE06_MHz": [48.6, 48.6, 15.8], "axis_of_b_in_HSE06": "0.58 -0.58 -0.58", "quadrupole_coupling_eQVzz/h_MHz": {"HSE06": -1.85, "DD-PBE0": -1.24, "r²SCAN": -1.09, "PBEsol": -0.45, "PBEsol on the mesh": -1.02}, "η_in_HSE06": 0.0, "notes_on_the_results": {"caution": ["Between the one k-point and the mesh, PBEsol differs by over a third in this shell's largest hyperfine coupling, so every method is rough there."]}}, {"nucleus": "²⁹Si", "count": 1, "caution": "Some of these results are doubtful; see the notes after them.", "place_Å": "-2.80 2.78 2.79", "from_the_nearest_atom_with_the_most_spin_Å": 4.83, "neighbours": "4 Si at 2.34 to 2.35 Å", "spin_on_each_atom": {"HSE06": 0.053, "DD-PBE0": 0.046, "r²SCAN": 0.046, "PBEsol": 0.027, "PBEsol on the mesh": 0.039}, "spin_in_its_sphere_in_HSE06": {"s": 0.005, "p": 0.025, "d": 0.001}, "isotropic_a_MHz": {"HSE06": -40.7, "DD-PBE0": -28.8, "r²SCAN": -34.9, "PBEsol": -15.8, "PBEsol on the mesh": -26.9}, "axial_b_MHz": {"HSE06": -8.4, "DD-PBE0": -7.4, "r²SCAN": -7.38, "PBEsol": -4.19, "PBEsol on the mesh": -5.96}, "principal_values_in_HSE06_MHz": [-57.5, -32.3, -32.3], "axis_of_b_in_HSE06": "0.58 -0.58 -0.58", "notes_on_the_results": {"caution": ["Between the one k-point and the mesh, PBEsol differs by over a third in this shell's largest hyperfine coupling, so every method is rough there."]}}, {"nucleus": "²⁹Si", "count": 1, "caution": "Some of these results are doubtful; see the notes after them.", "place_Å": "-1.45 1.44 1.43", "from_the_nearest_atom_with_the_most_spin_Å": 2.49, "neighbours": "4 Si at 2.34 to 2.39 Å and 1 Mo at 2.49 Å", "spin_on_each_atom": {"HSE06": 0.001, "DD-PBE0": 0.014, "r²SCAN": -0.001, "PBEsol": 0.016, "PBEsol on the mesh": 0.025}, "spin_in_its_sphere_in_HSE06": {"s": -0.005, "p": -0.018, "d": 0.014}, "isotropic_a_MHz": {"HSE06": 46.4, "DD-PBE0": 25.9, "r²SCAN": 35.0, "PBEsol": 4.69, "PBEsol on the mesh": 12.8}, "axial_b_MHz": {"HSE06": -0.65, "DD-PBE0": -1.19, "r²SCAN": -1.51, "PBEsol": -1.07, "PBEsol on the mesh": -0.72}, "principal_values_in_HSE06_MHz": [47.1, 47.1, 45.1], "axis_of_b_in_HSE06": "0.58 -0.58 -0.58", "notes_on_the_results": {"caution": ["Between the one k-point and the mesh, PBEsol differs by over a third in this shell's largest hyperfine coupling, so every method is rough there."]}}, {"nucleus": "²⁹Si", "count": 3, "place_Å": "-0.03 2.72 0.01", "from_the_nearest_atom_with_the_most_spin_Å": 2.72, "neighbours": "4 Si at 2.35 to 2.46 Å and 1 Mo at 2.72 Å", "spin_on_each_atom": {"HSE06": 0.067, "DD-PBE0": 0.058, "r²SCAN": 0.059, "PBEsol": 0.035, "PBEsol on the mesh": 0.05}, "spin_in_its_sphere_in_HSE06": {"s": 0.002, "p": 0.029, "d": -0.001}, "isotropic_a_MHz": {"HSE06": -9.97, "DD-PBE0": -6.2, "r²SCAN": -13.6, "PBEsol": -3.98, "PBEsol on the mesh": -5.29}, "axial_b_MHz": {"HSE06": -9.93, "DD-PBE0": -8.42, "r²SCAN": -8.44, "PBEsol": -4.98, "PBEsol on the mesh": -6.89}, "principal_values_in_HSE06_MHz": [-29.8, -0.38, 0.3], "axis_of_b_in_HSE06": "0.71 -0.03 -0.71"}, {"nucleus": "²⁹Si", "count": 3, "place_Å": "-1.37 -1.43 -1.43", "from_the_nearest_atom_with_the_most_spin_Å": 2.44, "neighbours": "4 Si at 2.34 to 2.46 Å and 1 Mo at 2.44 Å", "spin_on_each_atom": {"HSE06": 0.024, "DD-PBE0": 0.024, "r²SCAN": 0.022, "PBEsol": 0.017, "PBEsol on the mesh": 0.026}, "spin_in_its_sphere_in_HSE06": {"s": -0.001, "p": 0.003, "d": 0.003}, "isotropic_a_MHz": {"HSE06": 10.3, "DD-PBE0": 5.01, "r²SCAN": 4.59, "PBEsol": -0.37, "PBEsol on the mesh": 2.5}, "axial_b_MHz": {"HSE06": -1.55, "DD-PBE0": -1.89, "r²SCAN": -1.46, "PBEsol": -1.54, "PBEsol on the mesh": -1.8}, "principal_values_in_HSE06_MHz": [11.8, 11.8, 7.18], "axis_of_b_in_HSE06": "0.81 -0.42 -0.42"}, {"nucleus": "²⁹Si", "count": 3, "place_Å": "4.08 -4.09 1.34", "from_the_nearest_atom_with_the_most_spin_Å": 5.93, "neighbours": "4 Si at 2.36 to 2.37 Å", "spin_on_each_atom": {"HSE06": 0.007, "DD-PBE0": 0.009, "r²SCAN": 0.009, "PBEsol": 0.008, "PBEsol on the mesh": 0.008}, "spin_in_its_sphere_in_HSE06": {"s": 0.001, "p": 0.003}, "isotropic_a_MHz": {"HSE06": -6.35, "DD-PBE0": -5.51, "r²SCAN": -6.52, "PBEsol": -4.57, "PBEsol on the mesh": -7.27}, "axial_b_MHz": {"HSE06": -1.03, "DD-PBE0": -1.27, "r²SCAN": -1.37, "PBEsol": -1.24, "PBEsol on the mesh": -0.89}, "principal_values_in_HSE06_MHz": [-8.42, -5.34, -5.29], "axis_of_b_in_HSE06": "0.66 -0.66 -0.37"}, {"nucleus": "²⁹Si", "count": 3, "place_Å": "4.09 1.37 1.37", "from_the_nearest_atom_with_the_most_spin_Å": 4.52, "neighbours": "4 Si at 2.35 to 2.36 Å", "spin_on_each_atom": {"HSE06": 0.002, "DD-PBE0": 0.002, "r²SCAN": 0.002, "PBEsol": 0.003, "PBEsol on the mesh": 0.003}, "spin_in_its_sphere_in_HSE06": {"s": 0.001, "p": 0.001}, "isotropic_a_MHz": {"HSE06": -5.36, "DD-PBE0": -6.01, "r²SCAN": -5.18, "PBEsol": -5.9, "PBEsol on the mesh": -6.18}, "axial_b_MHz": {"HSE06": -0.3, "DD-PBE0": -0.36, "r²SCAN": -0.38, "PBEsol": -0.45, "PBEsol on the mesh": -0.33}, "principal_values_in_HSE06_MHz": [-5.95, -5.07, -5.04], "axis_of_b_in_HSE06": "0.89 0.32 0.32"}, {"nucleus": "²⁹Si", "count": 6, "place_Å": "1.36 4.06 1.36", "from_the_nearest_atom_with_the_most_spin_Å": 4.5, "neighbours": "4 Si at 2.35 to 2.36 Å", "spin_on_each_atom": {"HSE06": 0.001, "DD-PBE0": 0.003, "r²SCAN": 0.002, "PBEsol": 0.005, "PBEsol on the mesh": 0.004}, "spin_in_its_sphere_in_HSE06": {"s": -0.001, "p": -0.002, "d": 0.001}, "isotropic_a_MHz": {"HSE06": 4.65, "DD-PBE0": 3.39, "r²SCAN": 3.67, "PBEsol": 1.55, "PBEsol on the mesh": 1.54}, "axial_b_MHz": {"HSE06": 0.32, "DD-PBE0": 0.33, "r²SCAN": 0.39, "PBEsol": 0.36, "PBEsol on the mesh": 0.32}, "principal_values_in_HSE06_MHz": [5.29, 4.45, 4.21], "axis_of_b_in_HSE06": "0.74 0.44 0.51"}], "agreement_between_methods": {"about": "Each is against HSE06. The overlap is 1 − Σ|s − s′|/Σ(|s| + |s′|) over all atoms, and is 1 where their spins are the same. The counts and the mean are over the shells above that have a principal value of 5 MHz or more in HSE06, and the mean is of the changes' sizes, in the principal value whose axis lies nearest to that of HSE06's largest.", "DD-PBE0": {"overlap_of_the_atoms'_spins": 0.81, "shells_with_the_same_sign_of_a": "8 of 8", "same_strongest_shell": true, "mean_change_in_the_largest_principal_value_percent": 27}, "r²SCAN": {"overlap_of_the_atoms'_spins": 0.81, "shells_with_the_same_sign_of_a": "8 of 8", "same_strongest_shell": true, "mean_change_in_the_largest_principal_value_percent": 19}, "PBEsol": {"overlap_of_the_atoms'_spins": 0.52, "shells_with_the_same_sign_of_a": "7 of 8", "same_strongest_shell": true, "mean_change_in_the_largest_principal_value_percent": 57}}, "host_crystal": {"space_group": "Fd-3m", "primitive_cell_Å": ["0.0000 2.7221 -2.7221", "-2.7221 -2.7221 0.0000", "0.0000 2.7221 2.7221"], "supercell_matrix": [[-3, -6, -3], [-3, 0, 3], [-3, 0, -3]], "nearest_image_Å": 16.3}, "run_times": ["a rough start in PBEsol or PBEsol+U, an HSE06 relaxation, and the couplings in HSE06 and then in the three other methods, and in PBEsol on a mesh, in VASP (217 atoms): 13,716 s on 32 vCPUs (AMD EPYC)."]}